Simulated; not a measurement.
{"formula": "Sc4MgC2Te", "space_group": "P-6m2", "property": "electric field gradients and quadrupole couplings", "method": {"name": "r²SCAN", "program": "dft", "known_error": "In our tests on 74 crystals, none a known magnet or with a U, 83 quadrupole couplings lay typically 10% from the measured ones, but small ones can be far off, and in four salts with nearly degenerate d orbitals Fe's Mössbauer splittings were mostly 1.6 to 3 times too large."}, "notes": ["The gradients are for atoms at rest. Vzz is the tensor's principal value of largest size. A coupling is the size of eQVzz/h, for the isotope's tabulated quadrupole moment Q (Stone, IAEA, INDC(NDS)-0833, 2021). A site's number counts its element's sites in the structure's order.", "Spin–orbit coupling is left out, which can move the gradients at and beside Te. In our tests it moved some heavy elements' by next to nothing, and Bi's in Bi₂Se₃ by over half.", "The gradients are those of the magnetic state, whose order, uneven filling of the orbitals or slight distortion can give a site a gradient or an asymmetry that the structure's symmetry forbids. Where it makes a site's atoms differ, the largest is given. An NQR line leaves out the hyperfine field of that order, which would split it."], "caution": "Some of these results are doubtful; see the notes after them.", "values": {"sites": {"Sc1": {"Vzz_1e21_V_per_m2": 1.37, "asymmetry": 0.0, "Vzz_axis": "along c", "isotope": "45Sc", "quadrupole_coupling_size_MHz": 7.27, "highest_NQR_line_MHz": 1.56}, "Sc2": {"Vzz_1e21_V_per_m2": 1.03, "asymmetry": 0.0, "Vzz_axis": "along c", "isotope": "45Sc", "quadrupole_coupling_size_MHz": 5.46, "highest_NQR_line_MHz": 1.17}, "Mg": {"Vzz_1e21_V_per_m2": -1.22, "asymmetry": 0.0, "isotope": "25Mg", "quadrupole_coupling_size_MHz": 5.89, "highest_NQR_line_MHz": 1.77}, "C": {"Vzz_1e21_V_per_m2": 0.47, "asymmetry": 0.0}, "Te": {"Vzz_1e21_V_per_m2": 1.82, "asymmetry": 0.0}}}, "structure": {"cell": {"a": 3.446, "c": 14.78}, "sites": [["Sc", "2g", 0, 0, 0.3515], ["Sc", "2h", "1/3", "2/3", 0.1896], ["Mg", "1a", 0, 0, 0], ["C", "2i", "2/3", "1/3", 0.2715], ["Te", "1d", "1/3", "2/3", 0.5]], "relaxed_in": "r²SCAN", "starting_structure": "a calculated one from the Open Quantum Materials Database"}, "ground_state": {"method": "r²SCAN", "program": "dft", "energy_above_hull_meV_per_atom": 47, "magnetic_order": "antiferromagnetic"}, "notes_on_the_results": {"notes": ["At Mg, C and Te, a coarser mesh of k-points may change the gradient by up to a quarter, or by 0.04 × 10²¹ V/m² where it is small.", "The remaining notes are on the crystal's structure and ground state.", "Only some starts reach its moments, and DFT often gives such a metal moments that the real one lacks, so this one's may not be real."]}, "run_times": {"this_property": ["r²SCAN single point with electric field gradients, 2 runs (8 atoms, spin-polarised): 56 s (1,620 k-points) and 93 s (3,456 k-points) on 16 vCPUs (AMD EPYC)."]}}